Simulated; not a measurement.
{"title": "A matched pair for the selective deposition of HfO₂: Hf(NMe₂)₄, with hexyne as the inhibitor, on W(110) and on AlN", "precursor": "Hf(NMe₂)₄ [tetrakis(dimethylamido)hafnium]", "inhibitor": "hexyne [3-hexyne]", "co-reactant": "H₂O [water]", "series": ["Selective deposition: Hf(NMe₂)₄ [tetrakis(dimethylamido)hafnium], after each inhibitor, on two surfaces. The first is bare W(110), and the second is AlN(0001), with NH₂ on three in four of the top Al atoms and NH₃ on the rest", "Selective deposition: Hf(NMe₂)₄ [tetrakis(dimethylamido)hafnium], after hexyne [3-hexyne], on two surfaces. The first is bare W(110), and the second is each member in turn"], "method": "Plane-wave PAW DFT, on periodic slabs. Learned potentials quenched any glass and proposed the poses and paths, and r²SCAN+rVV10 refined the lowest, so it gives the structures, bond lengths and charges. The other functionals' energies are single points on those structures, with hybrids only where the slab has a gap. A lower pose or path may exist, and only a few sorts of first reaction were searched. On a layer those were up to three sorts at what is left of the surface, and one attack on the inhibitor.", "known_errors": "Such calculations failed our test of whether they predict a measured selectivity. A kinetic rule, which we fixed beforehand, turned their energies into a call of growth on one surface, on the other, or with no selectivity. It was right for 22 of 50 published cases (44%), where always saying “no selectivity” is right for 25. Of the 25 selective cases it got 6 and had 3 backwards, and it called 9 of the other 25 selective. Where all the functionals agreed it was right for 19 of 38. On 24 further cases it got 11, as does that same guess. This tests the slabs, the energies and that rule together, and says nothing of any one energy's accuracy. The simpler comparisons of rates that are given here weren't tested themselves, and neither they nor the methods' agreement should be read as a forecast of whether or where a film grows. Each surface is one small, ideal patch, which is taken to stay as it is. A rate is that of the most reactive site that was found, however scarce, so a face with few such sites can seem as reactive as one with many. Steps, grain boundaries, dirt, later reactions, the precursor's decomposition in the gas and the growth of nuclei are left out, so a ratio of first steps' rates isn't a film's selectivity. This method's transition states missed our check against measurements: r²SCAN+rVV10 put 18 of 19, mostly of small molecules on silicon and metals, lower against the gas than experiments do, and was off by 0.38 eV on average (76% of their mean size, or 3.7 decades in a rate at 250 °C), and rev-vdW-DF2 by 0.30 eV (59%). A second check judged r²SCAN+rVV10's mean errors by pass marks that we fixed beforehand. Its measurements are mostly of small molecules, and its desorptions mostly of weakly bound ones, near 200 K. The 55 free-energy barriers to desorption from metals were 22% off, mostly too high, which passes, but is no better than guessing one value for all (rev-vdW-DF2 was 30% off, mostly too low, and misses). Without Au and Ag r²SCAN+rVV10's error is 32%, which would miss. The 31 on bare oxides and graphite were 18% off, which passes (rev-vdW-DF2 was 29% off, and misses). The 20 prefactors of desorption were 1.5 decades off, mostly too high, which only just passes, but is no better than guessing one value for all. The 16 free-energy barriers to a first reaction on metals were 26% off, mostly too low, which misses (rev-vdW-DF2 was 26% off, mostly too low, and misses). The 14 free-energy barriers to a layer's decomposition on metals were 51% off, mostly too high, which misses, and is no better than guessing one value for all (rev-vdW-DF2 was 50% off, and misses). The worst was four times too high, in a perfect layer that left its fragments no free site, and 3 more layers gave no value. The 10 chances that a precursor reacts at a collision were 4.2 decades off, too high in 8, which misses, and is no better than guessing one value for all (rev-vdW-DF2 was 4.0 decades off, too high in 8, and misses). About half of those references are our estimates from the dose that saturates a face, whereas the calculation is for its best site. The 12 chances that H₂ or CH₄ reacts at a collision with a metal were 1.6 decades off, too high in 12, which passes (rev-vdW-DF2 was 1.0 decades off, too high in 10, and passes). The 43 full layers' densities were 27% off, which misses. On metals the outcome was right for 42 of 43 molecules that react on heating, and 18 of 27 that leave whole, which misses. Another 5 of its slowest cases hadn't ended. No rate was checked for a precursor of Mo, Ru or Hf, on a native oxide, or for any precursor on a layer.", "definitions": "Energies are electronic ones, in eV, with no zero-point term. A binding energy, a top and a reaction energy count from the surface and the molecule apart, and are negative where they lie lower. A reaction's top is its highest saddle, or what stands in for one, and its products may lie higher still. Its barrier is that top above the whole molecule's bound state, as it's given. No barrier was searched between that state and the gas or a path's start, so the desorption barrier is taken as the binding's size. A reaction's values are those of the site where its path was followed, and its product may lie lower at another. A table of the fastest reaction's rates takes each method's own fastest at each temperature. But on a layer each reaction's way in from the gas was followed too, and gives the top where it's the harder step. A layer's loss counts from the intact layer, with any co-reactant apart. It's that of one of the better-held molecules, so a weaker one may go sooner, and the last ones later. A method that has no value for it is given r²SCAN+rVV10's in the fates. Those and the uptakes are a freshly dosed layer's, before any co-reactant. A star marks what is bound to the surface, and ·H a molecule or ligand that has taken up a hydrogen.", "rates": {"about": "Rates are by transition-state theory, from each named method's energies on r²SCAN+rVV10's structures, with a value for each temperature. The spread is the range of the methods' logarithms. rev-vdW-DF2 and optB88-vdW are close kin, so their agreement shows little. Gases are ideal, with their translation, rigid rotation, symmetry number and spin. Calculated vibrations are r²SCAN+rVV10's harmonic ones, of the whole molecule and of the surface's light atoms that it engages. A small imaginary one counts as real, and any under 50 cm⁻¹ is raised to that. Estimated vibrations come from a rule of ours, which turns a gas's rigid motions into soft vibrations and is fitted to calculated ones, so their prefactors are only typical ones. On 919 calculated states, most of them outside that fit, it misses the free energy's thermal part by 12% on average (about 13-fold in a rate at 280 °C), and by far more with bulky ligands, so it's shifted to match a like calculated state where there is one. For a bulky precursor that is bonded or reacting on an insulator's layer, that shift instead comes from fits of ours to how tightly its structure is held, made on about 4,000 calculated states. With each face left out in turn, they miss those states' thermal part by 5% on average (about threefold in a rate at 250 °C). They're less sure in the most crowded states, and at a top that is no saddle. On a conductor's layer the same fits are used, and are less sure, since they were made on insulators. They're corrected there by half of their mean miss on the clean face, for that precursor or else for others. Every site is taken to cover 0.2 nm², to match the calculated one, to ignore its neighbours and to trap each molecule that strikes it while it's empty. Desorption follows from that by detailed balance. “At once” marks a constant over kT/h, about 10¹³ s⁻¹, where this theory fails and no spread is given. A reaction's rate is how fast an unreacted site is converted for good, if that were its only reaction. A product can fall back until its by-product leaves, or until a further step uses it up, which is assumed to take a second. Only the time that a site spends unreacted is counted, so a rate can exceed that step's. A layer's group that leaves as a molecule counts as lost only once it's in the gas. An H atom that splits off an arriving molecule on a metal is assumed not to return. The rate includes the wait for a molecule, so it can't exceed the collisions, and methods that all reach that limit may still differ on the barrier. Tunnelling, other conformers and a weakly bound molecule's free gliding are left out, so the spread isn't the whole error. These are single steps on an ideal face, and not rates of growth.", "celsius": [150, 250, 350], "pressures_Pa": {"precursor": 10, "inhibitor": 100, "co-reactant": 100}}, "surfaces": {"W(110)": {"is": "bare W(110)", "work_function_eV": {"r²SCAN+rVV10": 4.99}}, "AlN": {"is": "AlN(0001), with NH₂ on three in four of the top Al atoms and NH₃ on the rest", "note": "The slab is undoped, so the field of the crystal's spontaneous polarisation isn't screened by carriers. Its lowest empty level lies at its back, which narrows its gap and can take an adsorbate's electron.", "slab's_band_edges_from_the_vacuum_eV": {"r²SCAN+rVV10": {"highest_filled": -5.23, "lowest_empty": -2.34}, "HSE06-D3(BJ)": {"highest_filled": -5.87, "lowest_empty": -2.4}}}}, "precursor_on_the_clean_surfaces": {"W(110)": {"cell": "1.13 nm², 64 atoms before the gas, 3×3 k-points and 510 eV", "whole_molecule": {"held_by": "3 bonds between its Hf and the face's W and 3 bonds between its N and the face's W", "shortest_distances_Å": {"its Hf to the face's W": 2.97, "its N to the face's W": 2.3}, "its_most_stretched_bond": "Hf–N, by 7%", "bader_charge_of_the_bound_molecule_e": -0.37, "binding_energy_eV": {"r²SCAN+rVV10": -4.02, "rev-vdW-DF2": -3.41, "optB88-vdW": -3.36, "spread": "0.66 eV (16%)"}, "vibrations": "calculated", "desorption": {"log10_prefactor_per_second_at_250_C": 23.8, "log10_rate_constant_per_second": {"r²SCAN+rVV10": [-23.7, -14.6, -8.5], "rev-vdW-DF2": [-16.6, -8.8, -3.6], "optB88-vdW": [-15.9, -8.3, -3.2], "spread": [7.8, 6.3, 5.3]}}}, "fastest_reaction_by_r²SCAN+rVV10_at_250_C": {"equation": "Hf(NMe₂)₄ → C₈H₂₃HfN₄* + H*, by C–H scission", "sort": "scission of one of its C–H bonds", "lengths_at_its_top_Å": {"C–H, parting": 1.48}, "bader_charge_of_the_gas's_atoms_at_its_end_e": -1.24, "barrier_eV": {"r²SCAN+rVV10": 0.4, "rev-vdW-DF2": 0.37, "optB88-vdW": 0.44, "spread": "0.07 eV (18%)"}, "top_eV": {"r²SCAN+rVV10": -3.62, "rev-vdW-DF2": -3.04, "optB88-vdW": -2.92, "spread": "0.70 eV (19%)"}, "reaction_energy_eV": {"r²SCAN+rVV10": -4.89, "rev-vdW-DF2": -4.13, "optB88-vdW": -3.96, "spread": "0.93 eV (19%)"}, "vibrations": "calculated", "log10_prefactor_per_second_at_250_C": 13.2}, "log10_rate_of_the_fastest_reaction_per_site_per_second": {"r²SCAN+rVV10": [4.1, 4.1, 4.0], "rev-vdW-DF2": [4.1, 4.1, 4.0], "optB88-vdW": [4.1, 4.1, 4.0], "spread": [0.0, 0.0, 0.0]}, "other_reactions": [{"equation": "Hf(NMe₂)₄ → Hf(NMe₂)₃* + NMe₂*", "doubts": ["Some of these results are doubtful; see the notes after them."], "r²SCAN+rVV10": {"reaction_energy_eV": -4.24}, "notes_on_the_results": {"doubts": ["At 250 °C its product mostly falls back.", "One of its bonds parts where no saddle was located, so its saddle is that of another stage."]}}]}, "AlN": {"cell": "1.00 nm², 144 atoms before the gas, 1×1 k-points and 510 eV", "whole_molecule": {"held_by": "no bond or hydrogen bond, going by distances", "shortest_distances_Å": {"its H to the face's H": 2.07}, "bader_charge_of_the_bound_molecule_e": 0.0, "binding_energy_eV": {"r²SCAN+rVV10": -0.78, "rev-vdW-DF2": -0.64, "optB88-vdW": -0.98, "HSE06-D3(BJ)": -0.8, "ωB97M-V": -0.89, "spread": "0.34 eV (44%)"}, "vibrations": "calculated", "desorption": {"log10_rate_constant_per_second": {"r²SCAN+rVV10": [11.8, "at once", "at once"], "rev-vdW-DF2": ["at once", "at once", "at once"], "optB88-vdW": [9.5, 11.5, 12.8], "HSE06-D3(BJ)": [11.6, "at once", "at once"], "ωB97M-V": [10.6, 12.4, "at once"]}}}, "fastest_reaction_by_r²SCAN+rVV10_at_250_C": {"equation": "N–H* + Hf(NMe₂)₄ → N–Hf(NMe₂)₃* + HNMe₂", "doubts": ["Some of these results are doubtful; see the notes after them."], "sort": "exchange of its NMe₂ with the face's N–H", "lengths_at_its_top_Å": {"N–H, parting": 1.39, "H–N, forming": 1.22, "Hf–N, forming": 2.54}, "barrier_eV": {"r²SCAN+rVV10": 0.66, "rev-vdW-DF2": 0.78, "optB88-vdW": 0.77, "HSE06-D3(BJ)": 0.74, "ωB97M-V": 0.71, "spread": "0.12 eV (18%)"}, "top_eV": {"r²SCAN+rVV10": -0.13, "rev-vdW-DF2": 0.14, "optB88-vdW": -0.21, "HSE06-D3(BJ)": -0.06, "ωB97M-V": -0.19, "spread": "0.35 eV (269%)"}, "reaction_energy_with_the_by_product_in_the_gas_eV": {"r²SCAN+rVV10": -1.3, "rev-vdW-DF2": -0.94, "optB88-vdW": -1.22, "HSE06-D3(BJ)": -1.4, "ωB97M-V": -1.63, "spread": "0.69 eV (53%)"}, "desorption_barrier_of_the_by_product_eV": "The products lie under 0.1 eV higher apart than where the path ended, which may be a strained state.", "vibrations": "calculated", "log10_prefactor_per_second_at_250_C": 11.1, "notes_on_the_results": {"doubts": ["A neighbouring proton served, and at the path's end its group hasn't got the reacting group's own in return.", "On its path the molecule comes near its periodic image, so the values include that contact."]}}, "log10_rate_of_the_fastest_reaction_per_site_per_second": {"r²SCAN+rVV10": [-4.1, -4.2, -4.2], "rev-vdW-DF2": [-7.3, -6.7, -6.3], "optB88-vdW": [-2.9, -3.2, -3.4], "HSE06-D3(BJ)": [-4.7, -4.6, -4.6], "ωB97M-V": [-2.8, -3.2, -3.5], "spread": [4.5, 3.5, 2.9]}}}, "inhibitor_on_the_clean_surfaces": {"W(110)": {"cell": "1.13 nm², 64 atoms before the gas, 3×3 k-points and 510 eV", "whole_molecule": {"held_by": "6 bonds between its C and the face's W", "shortest_distances_Å": {"its C to the face's W": 2.14}, "its_most_stretched_bond": "C–C, by 18%", "bader_charge_of_the_bound_molecule_e": -1.23, "binding_energy_eV": {"r²SCAN+rVV10": -5.03, "rev-vdW-DF2": -4.49, "optB88-vdW": -4.3, "spread": "0.73 eV (15%)"}, "vibrations": "calculated", "desorption": {"log10_prefactor_per_second_at_250_C": 19.1, "log10_rate_constant_per_second": {"r²SCAN+rVV10": [-40.7, -29.2, -21.5], "rev-vdW-DF2": [-34.2, -24.0, -17.1], "optB88-vdW": [-31.9, -22.2, -15.6], "spread": [8.8, 7.0, 5.9]}}}, "fastest_reaction_by_r²SCAN+rVV10_at_250_C": {"equation": "hexyne → C₆H₉* + H*, by C–H scission", "doubts": ["Some of these results are doubtful; see the notes after them."], "sort": "scission of one of its C–H bonds", "lengths_at_its_top_Å": {"C–H, parting": 1.64}, "bader_charge_of_the_gas's_atoms_at_its_end_e": -1.89, "barrier_eV": {"r²SCAN+rVV10": 0.53, "rev-vdW-DF2": 0.49, "optB88-vdW": 0.55, "spread": "0.06 eV (11%)"}, "top_eV": {"r²SCAN+rVV10": -4.5, "rev-vdW-DF2": -3.99, "optB88-vdW": -3.75, "spread": "0.75 eV (17%)"}, "reaction_energy_eV": {"r²SCAN+rVV10": -5.15, "rev-vdW-DF2": -4.57, "optB88-vdW": -4.35, "spread": "0.80 eV (16%)"}, "vibrations": "calculated", "log10_prefactor_per_second_at_250_C": 13.4, "notes_on_the_results": {"doubts": ["By r²SCAN+rVV10 at 250 °C its H could return within a second, so its rate holds only if that H is carried off.", "Its reaction energy is that of a lower form of the product, to which no way was calculated."]}}, "log10_rate_of_the_fastest_reaction_per_site_per_second": {"r²SCAN+rVV10": [5.5, 5.4, 5.4], "rev-vdW-DF2": [5.5, 5.4, 5.4], "optB88-vdW": [5.5, 5.4, 5.4], "spread": [0.0, 0.0, 0.0]}}, "AlN": {"cell": "1.00 nm², 144 atoms before the gas, 1×1 k-points and 510 eV", "whole_molecule": {"held_by": "no bond or hydrogen bond, going by distances", "shortest_distances_Å": {"its H to the face's H": 2.24}, "bader_charge_of_the_bound_molecule_e": -0.01, "binding_energy_eV": {"r²SCAN+rVV10": -0.55, "rev-vdW-DF2": -0.47, "optB88-vdW": -0.66, "HSE06-D3(BJ)": -0.55, "ωB97M-V": -0.6, "spread": "0.19 eV (35%)"}, "vibrations": "calculated", "desorption": {"log10_prefactor_per_second_at_250_C": 16.7, "log10_rate_constant_per_second": {"r²SCAN+rVV10": [11.5, 12.5, "at once"], "rev-vdW-DF2": [12.4, "at once", "at once"], "optB88-vdW": [10.1, 11.4, 12.2], "HSE06-D3(BJ)": [11.4, 12.5, "at once"], "ωB97M-V": [10.9, 12.0, 12.7], "spread": [2.3, null, null]}}}, "fastest_reaction_by_r²SCAN+rVV10_at_250_C": {"equation": "N–H* + hexyne → N–(hexyne·H)*", "doubts": ["Its top is the highest structure on the lowest way through all that DFT's search calculated, and may be no true saddle.", "Some of these results are doubtful; see the notes after them."], "sort": "addition of the face's N–H across its C≡C bond", "lengths_at_its_top_Å": {"N–H, parting": 1.1, "H–C, forming": 1.67, "C–N, forming": 1.96}, "bader_charge_of_the_gas's_atoms_at_its_end_e": 0.32, "barrier_eV": {"r²SCAN+rVV10": 1.8, "rev-vdW-DF2": 1.73, "optB88-vdW": 1.81, "HSE06-D3(BJ)": 1.9, "ωB97M-V": 2.1, "spread": "0.37 eV (21%)"}, "top_eV": {"r²SCAN+rVV10": 1.25, "rev-vdW-DF2": 1.26, "optB88-vdW": 1.15, "HSE06-D3(BJ)": 1.35, "ωB97M-V": 1.5, "spread": "0.35 eV (28%)"}, "reaction_energy_eV": {"r²SCAN+rVV10": -0.85, "rev-vdW-DF2": -0.74, "optB88-vdW": -0.82, "HSE06-D3(BJ)": -0.91, "ωB97M-V": -0.78, "spread": "0.17 eV (20%)"}, "vibrations": "calculated", "log10_prefactor_per_second_at_250_C": 11.0, "notes_on_the_results": {"doubts": ["An approximate top stands in for its transition state, so its rate is rough.", "Its reaction energy is that of a lower form of the product, to which no way was calculated."]}}, "log10_rate_of_the_fastest_reaction_per_site_per_second": {"r²SCAN+rVV10": [-15.5, -12.7, -10.7], "rev-vdW-DF2": [-15.6, -12.7, -10.8], "optB88-vdW": [-14.3, -11.7, -9.9], "HSE06-D3(BJ)": [-16.7, -13.6, -11.5], "ωB97M-V": [-18.4, -15.0, -12.7], "spread": [4.1, 3.3, 2.8]}}}, "inhibitor_layers": {"W(110)": {"form": "a layer of C₆H₉ from hexyne, held by C–W bonds (hexyne → C₆H₉* + ½ H₂)", "molecules_in_the_cell": 5, "molecules_per_nm2": 3.4, "height_Å": 4.8, "bonds_to_the_face": {"C–W": {"for_each_molecule": 7.0, "mean_Å": 2.26}}, "share_of_the_face_hidden_from_above": 0.96, "widest_opening_from_above_Å": 1.0, "widest_opening_with_one_missing_Å": 3.5, "energy_of_adding_the_first_eV": {"r²SCAN+rVV10": -4.07, "rev-vdW-DF2": -3.72, "optB88-vdW": -3.58, "spread": "0.49 eV (12%)"}, "loss_by_H₂O": {"equation": "C₆H₉* + H₂O → hexyne + OH*", "doubts": ["Some of these results are doubtful; see the notes after them."], "top_eV": {"rev-vdW-DF2": -0.11, "optB88-vdW": -0.09}, "note": "In r²SCAN+rVV10 its top is crossed far faster than this, and the rate is set by the escape of what leaves.", "reaction_energy_with_the_by_product_adsorbed_eV": {"rev-vdW-DF2": -1.01, "optB88-vdW": -1.09}, "reaction_energy_with_the_by_product_in_the_gas_eV": {"r²SCAN+rVV10": 2.38, "rev-vdW-DF2": 2.11, "optB88-vdW": 1.95, "spread": "0.43 eV (18%)"}, "vibrations": "calculated", "log10_rate_per_molecule_per_second": {"rev-vdW-DF2": [-16.5, -11.5, -8.2], "optB88-vdW": [-15.2, -10.1, -7.0]}, "notes_on_the_results": {"doubts": ["The layer is crowded, in that its weakest molecule gains 1.1 eV less than a lone one in r²SCAN+rVV10. Any one molecule's loss can relieve that, so a fast loss may only thin the layer."]}}}, "AlN": {"no_layer": "No layer was built, since by r²SCAN+rVV10 the whole molecule leaves within a second even at 100 °C, and no reaction that was found would leave a lasting product within an hour at 1 kPa and up to 400 °C."}}, "precursor_on_a_full_layer": {"W(110)": {"cell": "1.48 nm², with 159 atoms in the slab and its layer, 2×2 k-points and a cutoff of 510 eV", "not_searched": ["No attack on the inhibitor was searched, since none of the usual sorts suits it and this precursor."], "whole_molecule": {"held_by": "no bond or hydrogen bond, going by distances", "shortest_distances_Å": {"its H to an inhibitor's H": 2.26}, "height_of_its_Hf_above_the_undisturbed_layer's_highest_heavy_atom_Å": 3.5, "bader_charge_of_the_bound_molecule_e": 0.02, "binding_energy_eV": {"r²SCAN+rVV10": -0.74, "rev-vdW-DF2": -0.62, "optB88-vdW": -0.92, "spread": "0.30 eV (41%)"}, "vibrations": "estimated", "desorption": {"log10_rate_constant_per_second": {"r²SCAN+rVV10": [11.6, "at once", "at once"], "rev-vdW-DF2": ["at once", "at once", "at once"], "optB88-vdW": [9.5, 11.4, 12.6]}}}, "fastest_reaction_by_r²SCAN+rVV10_at_250_C": {"equation": "Hf(NMe₂)₄ → C₈H₂₃HfN₄* + H*, by C–H scission", "doubts": ["Some of these results are doubtful; see the notes after them."], "sort": "scission of one of its C–H bonds", "lengths_at_its_top_Å": {"C–H, parting": 1.83}, "barrier_eV": {"r²SCAN+rVV10": 1.79, "rev-vdW-DF2": 1.81, "optB88-vdW": 1.8, "spread": "0.02 eV (1%)"}, "top_eV": {"r²SCAN+rVV10": 1.05, "rev-vdW-DF2": 1.19, "optB88-vdW": 0.89, "spread": "0.30 eV (29%)"}, "reaction_energy_eV": {"r²SCAN+rVV10": 0.12, "rev-vdW-DF2": 0.27, "optB88-vdW": 0.02, "spread": "0.25 eV (208%)"}, "vibrations": "estimated", "log10_prefactor_per_second_at_250_C": 11.0, "notes_on_the_results": {"doubts": ["By r²SCAN+rVV10 at 250 °C its H could return within a second, so its rate holds only if that H is carried off.", "Its saddle wasn't followed down to the reactants and the products.", "Its product has a HfC₈H₂₃N₄ with no bond to the face or the layer. Whether that would stay wasn't calculated."]}}, "log10_rate_of_the_fastest_reaction_per_site_per_second": {"r²SCAN+rVV10": [-15.5, -13.3, -11.9], "rev-vdW-DF2": [-17.1, -14.6, -13.0], "optB88-vdW": [-13.5, -11.8, -10.5], "spread": [3.6, 2.8, 2.5]}}}, "precursor_on_a_layer_with_one_molecule_missing": {"W(110)": {"cell": "1.48 nm², with 144 atoms in the slab and its layer, 2×2 k-points and a cutoff of 510 eV", "not_searched": ["No attack on the inhibitor was searched, since none of the usual sorts suits it and this precursor."], "whole_molecule": {"held_by": "no bond or hydrogen bond, going by distances", "shortest_distances_Å": {"its H to the face's W": 3.13}, "height_of_its_Hf_above_the_undisturbed_layer's_highest_heavy_atom_Å": 2.3, "bader_charge_of_the_bound_molecule_e": 0.0, "binding_energy_eV": {"r²SCAN+rVV10": -0.89, "rev-vdW-DF2": -0.73, "optB88-vdW": -1.06, "spread": "0.33 eV (37%)"}, "vibrations": "estimated", "desorption": {"log10_prefactor_per_second_at_250_C": 19.1, "log10_rate_constant_per_second": {"r²SCAN+rVV10": [9.9, 11.6, 12.8], "rev-vdW-DF2": [11.8, "at once", "at once"], "optB88-vdW": [7.8, 10.0, 11.4], "spread": [4.0, null, null]}}}, "fastest_reaction_by_r²SCAN+rVV10_at_250_C": {"equation": "Hf(NMe₂)₄ → C₈H₂₃HfN₄* + H*, by C–H scission", "doubts": ["Some of these results are doubtful; see the notes after them."], "sort": "scission of one of its C–H bonds", "lengths_at_its_top_Å": {"C–H, parting": 1.57}, "barrier_eV": {"r²SCAN+rVV10": 0.71, "rev-vdW-DF2": 0.8, "optB88-vdW": 0.92, "spread": "0.21 eV (30%)"}, "top_eV": {"r²SCAN+rVV10": -0.18, "rev-vdW-DF2": 0.07, "optB88-vdW": -0.14, "spread": "0.25 eV (139%)"}, "vibrations": "estimated", "log10_prefactor_per_second_at_250_C": 11.3, "notes_on_the_results": {"doubts": ["By r²SCAN+rVV10 at 250 °C its H could return within a second, so its rate holds only if that H is carried off."]}}, "log10_rate_of_the_fastest_reaction_per_site_per_second": {"r²SCAN+rVV10": [-0.6, -1.3, -1.7], "rev-vdW-DF2": [-3.6, -3.7, -3.7], "optB88-vdW": [-1.0, -1.6, -1.9], "spread": [3.0, 2.4, 2.0]}, "other_reactions": [{"equation": "Hf(NMe₂)₄ → Hf(NMe₂)₃* + NMe₂*", "notes_on_the_results": {"doubts": ["At 250 °C its product mostly falls back."]}}]}}, "comparison": {"about": "These are calculated steps on ideal slabs, and no forecast of whether or where a film grows, even where the methods agree. A rule that we built on such steps called 22 of 50 published cases of selective deposition rightly (44%), where always saying “no selectivity” gets 25. What follows comes from the same states as the rates above. The precursor's uptake is how often an empty site gains it for at least a second. Where the bound molecule stays that long, every collision is assumed to count, less any that a calculated saddle before that state turns back. Otherwise it's the collisions times the chance of its likeliest reaction that leaves its central atom there. It has a range where a product can fall back or carry that atom off, or where the whole molecule, if it ignored its neighbours, would fill most sites but leaves within a second, as the further step that uses that state up takes a second or no time. Where r²SCAN+rVV10 has a by-product leave within that second, its calculated exit is the further step, and gives no range. By our own criterion the inhibitor stays where a lone molecule takes the layer's form within 100 s at 100 Pa, and then can't return to the gas within a second. A form that loses an H to a metal, or an acidic one to a bare metallic nitride's N or a metal's adsorbed O (whose hop to the metal is assumed), stays instead unless it's over 0.2 eV uphill in free energy, with that H adsorbed or gone as H₂ at 0.1 Pa, and always where we lack the H's energy. The layer is then taken to be complete, unless heat removes one of its molecules, or takes one over the top of a scission on a metal (other than a β hydrogen's), within a second, which may only thin it, and the precursor then has no rate. Nor has it where a form that wouldn't last crosses such a top, or loses one of two fragments other than H, sooner than it returns to the gas. Otherwise, where no form stays the surface is taken to be clean, though a few molecules may still break there, and where only another form does, whose layer wasn't calculated, the precursor has no rate. A layer is full by our own cut-off on what a further molecule gains, and a missing molecule's site is as it was before the inhibitor came. Further bonds, cross-links and reactions of a molecule's leftover ligands are left out, and only a few sorts of loss were searched. A form that has given off a by-product is assumed not to return, though on a hydroxylated oxide it might, by taking a neighbouring OH's proton.", "the_inhibitor's_fate": {"W(110)": {"note": "These leave out its decomposition, which has no calculated rate.", "r²SCAN+rVV10": ["stays unless it decomposes", "stays unless it decomposes", "stays unless it decomposes"], "rev-vdW-DF2": ["stays unless it decomposes", "stays unless it decomposes", "stays unless it decomposes"], "optB88-vdW": ["stays unless it decomposes", "stays unless it decomposes", "stays unless it decomposes"]}, "AlN": {"r²SCAN+rVV10": ["reacts too slowly to stay", "reacts too slowly to stay", "reacts too slowly to stay"], "rev-vdW-DF2": ["reacts too slowly to stay", "reacts too slowly to stay", "reacts too slowly to stay"], "optB88-vdW": ["reacts too slowly to stay", "reacts too slowly to stay", "reacts too slowly to stay"], "HSE06-D3(BJ)": ["reacts too slowly to stay", "reacts too slowly to stay", "reacts too slowly to stay"], "ωB97M-V": ["reacts too slowly to stay", "reacts too slowly to stay", "reacts too slowly to stay"]}}, "log10_of_the_precursor's_uptake_on_W(110)_over_that_on_AlN": {"without the inhibitor": {"r²SCAN+rVV10": [8.2, 8.2, 8.2], "rev-vdW-DF2": [11.4, 10.8, 10.4], "optB88-vdW": [7.1, 7.3, 7.4], "spread": [4.3, 3.5, 3.0]}}, "at_250_C": {"the inhibitor": "By r²SCAN+rVV10, on W(110) the inhibitor stays unless it decomposes, and on AlN it reacts too slowly to stay. On W(110) no rate is given for the layer's loss by heat.", "without the inhibitor": "By r²SCAN+rVV10, on W(110) the precursor binds by 4.0 eV and stays, and is assumed to be taken up at every collision, which is an upper limit, as any barrier on its way in is left out. On AlN the precursor is taken up by reacting (N–H* + Hf(NMe₂)₄ → N–Hf(NMe₂)₃* + HNMe₂), at about 10^-4 s⁻¹. Its calculated uptake is at least tenfold faster on W(110) by all 3 methods."}}, "run_times": {"about": "Measured hours of all the calculations that this pair draws on, most of which other records share. A card is a GPU.", "programs": ["dft", "dft", "PET-MAD-S 1.6.0", "simple-dftd3 1.7"], "r²SCAN+rVV10": {"core_hours": 891.02}, "rev-vdW-DF2": {"core_hours": 96.24}, "optB88-vdW": {"core_hours": 97.28}, "HSE06-D3(BJ)": {"core_hours": 2.92, "card_hours": 0.05}, "ωB97M-V": {"core_hours": 7.31, "card_hours": 0.07}, "searches, and other runs": {"core_hours": 396.75, "card_hours": 0.2}}}